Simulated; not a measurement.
{"formula": "Fe3CuSb8", "space_group": "P2/m", "property": "Bader charges", "method": {"name": "r²SCAN, with Bader's analysis of the density", "program": "our DFT code", "known_error": "In our tests on over 100 crystals, our DFT code's and VASP's mean charges of an element differed by 0.01 e in the median, and by about 0.3 e at most, in perchlorates, where our DFT code's match a calculation with all the electrons."}, "notes": ["Sites are numbered by element in the order of the structure's list, and are given only where an element's atoms differ by 0.05 e or more.", "A Bader charge is not an oxidation state: in a salt it's usually smaller, and in an alloy it also counts how the atoms share the space.", "Our own script averages the atoms' charges, and gives any maximum of the density on a bond between two like atoms of a non-metal or metalloid to those atoms.", "Electrons between the atoms, as in an electride, count as an atom's unless the density has a maximum there.", "The values leave out spin–orbit coupling.", "The remaining notes are on the crystal's structure and ground state.", "r²SCAN puts the magnetic metals Cr, Fe and Co too low in energy beside many of their compounds, so one that has been made can seem unstable, most of all where that element is among its competing phases.", "r²SCAN can give a metal moments that are too large, or that the real one lacks, and can choose the wrong order."], "values": {"mean_charges_e": {"Fe": 0.07, "Cu": -0.06, "Sb": -0.02}, "charges_of_unlike_sites_e": {"Fe1": 0.15, "Fe2": 0.03, "Sb1": 0.01, "Sb2": -0.04, "Sb3": -0.05, "Sb4": 0.02}, "mean_basin_volumes_Å3": {"Fe": 13.3, "Cu": 14.4, "Sb": 25.3}}, "structure": {"cell": {"a": 5.698, "b": 3.45, "c": 13.054, "beta": 90.04}, "sites": [["Fe", "1a", 0, 0, 0], ["Fe", "2n", 0.4973, 0.5, 0.7501], ["Cu", "1c", 0, 0, 0.5], ["Sb", "2m", 0.1974, 0, 0.6855], ["Sb", "2m", 0.2058, 0, 0.1792], ["Sb", "2n", 0.3028, 0.5, 0.928], ["Sb", "2n", 0.3161, 0.5, 0.4257]], "relaxed_in": "r²SCAN", "starting_structure": "a calculated one, made by putting other elements into a structure from the Materials Project or the Crystallography Open Database and relaxing it with the learned potential PET-OMat"}, "ground_state": {"method": "r²SCAN", "program": "our DFT code", "energy_above_hull_meV_per_atom": 81, "magnetic_order": "antiferromagnetic"}, "run_times": {"this_property": ["Our DFT code, r²SCAN single point with Bader charges (24 atoms, 180 k-points, spin-polarised): 2.2 min on 16 vCPUs (AMD EPYC)."]}}